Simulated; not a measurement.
{"formula": "C4H4BaO6", "space_group": "P2_12_12_1", "property": "band gap under pressure", "method": {"name": "r²SCAN+rVV10, from cells of slightly less and more volume with the shape and atoms relaxed, at 0 K", "program": "dft", "known_error": "In our tests of r²SCAN on nine mostly stiff crystals without moments, the gap's dE/d ln V was on average 1.0 eV from the measured one and its dE/dP 7 meV per GPa, though a soft crystal's error per GPa can be many times that."}, "notes": ["The remaining notes are on the crystal's structure and ground state.", "The gap in r²SCAN+rVV10 is typically 20 to 30% too narrow, by our tests."], "caution": "Some of these results are doubtful; see the notes after them.", "values": {"gap_slope_with_pressure_meV_per_GPa": -11.2, "gap_slope_with_log_volume_eV": 0.47, "least_direct_gap_slope_with_log_volume_eV": 0.64, "hydrostatic_bulk_modulus_GPa": 41.9}, "structure": {"cell": {"a": 8.219, "b": 8.281, "c": 8.922}, "sites": [["Ba", "4a", 0.091, 0.2205, 0.2663], ["H", "4a", 0.008, 0.853, 0.8381], ["H", "4a", 0.0314, 0.6092, 0.7207], ["H", "4a", 0.1162, 0.8634, 0.4757], ["H", "4a", 0.1171, 0.6167, 0.977], ["C", "4a", 0.038, 0.0355, 0.6998], ["C", "4a", 0.0666, 0.5009, 0.9391], ["C", "4a", 0.1822, 0.1357, 0.6409], ["C", "4a", 0.2175, 0.3974, 0.9117], ["O", "4a", 0.0315, 0.9421, 0.4423], ["O", "4a", 0.0948, 0.8939, 0.7701], ["O", "4a", 0.1443, 0.2652, 0.5732], ["O", "4a", 0.1766, 0.9167, 0.1561], ["O", "4a", 0.1804, 0.5468, 0.3206], ["O", "4a", 0.2317, 0.2687, 0.9862]], "relaxed_in": "r²SCAN+rVV10", "starting_structure": "a measured one from the Crystallography Open Database"}, "ground_state": {"method": "r²SCAN+rVV10", "program": "dft", "energy_above_hull_meV_per_atom": 127, "band_gap_eV": 5.12, "magnetic_order": "none"}, "notes_on_the_results": {"notes": ["With 2% less and more volume (steps of 0.02 in ln V), and the shape and atoms relaxed, the pressure changes by +0.88 and −0.79 GPa, which is a bulk modulus of 41.9 GPa. Each 1% of volume changes a by 0.11%, b by 0.30% and c by 0.59%.", "The r²SCAN+rVV10 gap changes by −9 meV when squeezed and by +10 meV when stretched, so dE/d ln V is 0.47 eV and dE/dP is −11.2 meV per GPa.", "The least direct gap changes by −12 meV when squeezed and by +13 meV when stretched, so its dE/d ln V is 0.64 eV and its dE/dP is −15.3 meV per GPa.", "A slope of under 1 eV in the volume is within the method's error, so even its sign is unsure."]}, "run_times": {"this_property": ["r²SCAN+rVV10 relaxation in a fixed cell, 8 runs (60 atoms, 72 k-points): from 55 s (4 steps) to 2.8 min (8 steps) on 16 vCPUs, summing to 12 min.", "r²SCAN+rVV10 single point with band energies, 3 runs (60 atoms, 3×3×3 k-mesh, bands at 36 k-points): 27 to 34 s each on 16 vCPUs (AMD EPYC), summing to 90 s.", "Together these used 3.5 vCPU-hours."]}}